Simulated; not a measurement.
{"material": "amorphous SiO₂/largely crystalline HfO₂ with an oxide layer of 75% Nb and 25% Th", "family": "dipole layers between amorphous silica and largely crystalline hafnia", "design": {"dopant": "Nb", "codopant": "Th", "share": 25}, "added_cations_1e14_per_cm2": {"Nb": 5.44, "Th": 1.81}, "method": "Learned potentials made this structure. NEP89 quenched the two films, and PET-MAD relaxed them, and then, with every mass set to 25 u, melted the middle of the stack at 5000 K, held it at 3200 K for 4.5 ps, cooled it to 1400 K in 9 ps and then to 100 K, and relaxed it. r²SCAN at 500 eV (PAW, Γ point, dipole correction) then relaxed it for up to 12 steps, towards 0.12 eV/Å. Atoms tagged 0 stayed where the potentials put them, and those tagged 2 moved as one body. The undoped stacks' and crystalline oxides' values were calculated beforehand in the DFT code, with the same PAW files. A threshold shift is the vacuum step of a blank, which is the same stack with a layer of HfO₂, less this stack's.", "check_against_measurements": "This method missed its check: for six elements, differences between mean shifts were 0.32 V off, where 0.25 was allowed and predicting no change gives 0.44. That supports a large change's direction, and not its size. The other quantities are unchecked. No measured shift was compared for Nb. No measured shift was compared for Th.", "limits": "There is no silicon channel, gate metal or fixed charge, and the layer was put at the interface by hand. The potentials have no explicit long-range electrostatics. PET-MAD's energies favour large dipoles more than r²SCAN's do, so it probably exaggerates differences between layers. The slab's free faces can set its gap. The melt's height is fixed by an assumed volume for each oxide, which the added thickness mostly repeats.", "note": "This is one small glass. Its step scatters from glass to glass by 0.6 to 1.2 V, depending on the layer, so only the mean of many is a prediction. A state's shares are as the DFT code divides it among the atoms, and another division would give other shares.", "zero_of_the_shifts": "The blank only adds HfO₂ to HfO₂, which should shift nothing, yet its vacuum step lies 0.26 ± 0.05 V from that of the stack with no layer, for an unknown cause. So the zero of these shifts is unsure by about that much, and those from the blank were mostly more negative than the measured ones. This layer's mean shift is negative from the blank and positive from the stack with no layer, so the calculation doesn't show which way it moves a threshold.", "threshold_shift_of_all_cells_V": {"mean": -0.131, "standard_error": 0.058, "cells": 126, "mean_from_the_stack_with_no_layer": 0.15}, "r2SCAN": {"vacuum_step_hafnia_less_silica_eV": -0.088, "slab_gap_eV": 3.094, "highest_filled_state_shares": {"Si": 0.0, "O": 0.95, "Hf": 0.05, "Th": 0.0, "Nb": 0.0}, "lowest_empty_state_shares": {"Si": 0.0, "O": 0.33, "Hf": 0.04, "Th": 0.01, "Nb": 0.62}, "threshold_shift_V": -0.308, "largest_force_left_eV_per_angstrom": 0.112, "dopants": {"Nb": {"effective_coordination_number": 4.74, "oxygen_bond_angstrom": 1.921, "share_of_its_oxygens_on_Si": 0.15, "share_of_its_oxygens_on_Hf": 0.62}, "Th": {"effective_coordination_number": 6.21, "oxygen_bond_angstrom": 2.376, "share_of_its_oxygens_on_Si": 0.36, "share_of_its_oxygens_on_Hf": 0.57}}, "Si_O_Si_bridges": 42, "oxygens_on_one_Si": 12, "O_O_bonds": 0}, "structure_from_the_learned_potentials": {"cell_angstrom": [10.5, 10.5, 31.0], "elements": "Si O O Si Si Si Si O O Si Si O Si O O O O O O Si O O Si O O O O Si O Si O Si O O O O O O Si O O O Si O Si O Si Si O Si O Si Si O O Si O O O O O O O Si O Si O O O O O O O O O O Hf O O O O O O Hf Hf O Hf Hf Hf Hf O Hf O O Hf Hf Hf O O O O O O Hf Hf O O O O O O O Hf O O Hf O O O O O Hf O Hf O O O O O O O Hf O Hf O Hf Hf O O O Hf O Hf Hf O O O O O O O O Th O Nb Nb O Th Nb Nb Nb O O O Nb O O O O O O", "tags": "111001111100101010001101100110101000101010111000011100101001101101110101111211211211111112111211211121221121112122111221211122121221121121112211111111111111111111111111111", "positions_angstrom": [[0.278, 1.585, 12.802], [4.616, 5.293, 10.306], [2.209, 9.051, 11.005], [3.596, 3.694, 6.751], [5.059, 10.08, 8.571], [8.061, 2.226, 12.072], [2.069, 7.812, 12.022], [0.011, 0.071, 12.241], [2.557, 5.856, 14.65], [1.916, 2.645, 10.425], [6.963, 6.134, 8.339], [6.933, 4.547, 8.629], [9.398, 10.183, 11.128], [4.485, 0.013, 5.361], [8.094, 0.638, 11.536], [4.47, 0.942, 7.875], [1.036, 2.572, 11.769], [0.477, 1.61, 8.018], [4.698, 9.013, 7.424], [1.615, 8.083, 7.21], [3.465, 6.929, 12.088], [10.179, 6.166, 9.466], [4.222, 6.594, 6.704], [6.861, 2.651, 13.038], [8.159, 3.331, 10.875], [10.227, 4.294, 7.36], [6.672, 10.283, 8.738], [3.071, 10.426, 10.885], [7.918, 1.574, 19.191], [5.058, 1.201, 6.358], [0.848, 1.936, 18.711], [3.952, 9.093, 5.96], [2.227, 1.058, 10.063], [4.401, 7.62, 5.424], [2.312, 8.982, 6.001], [0.42, 6.954, 7.138], [9.467, 8.589, 10.782], [8.428, 6.353, 7.636], [4.473, 3.752, 9.829], [5.656, 6.439, 7.447], [9.941, 0.302, 9.776], [4.059, 3.789, 8.299], [3.993, 0.166, 13.887], [4.336, 4.599, 12.921], [7.248, 3.248, 9.542], [4.502, 2.638, 5.907], [7.608, 0.792, 7.839], [0.862, 3.185, 7.835], [8.03, 2.126, 8.71], [7.219, 7.122, 11.363], [3.181, 0.448, 15.215], [9.922, 7.002, 10.828], [9.959, 5.845, 7.877], [2.048, 3.235, 6.735], [7.172, 8.505, 12.226], [10.395, 0.1, 8.272], [6.93, 7.047, 9.73], [1.39, 3.783, 9.262], [3.802, 5.15, 6.103], [4.378, 9.956, 10.027], [3.406, 0.493, 12.389], [8.996, 0.065, 7.41], [0.757, 1.315, 14.294], [4.601, 5.778, 11.842], [0.916, 9.347, 8.011], [9.568, 3.787, 16.655], [5.767, 2.801, 10.03], [6.091, 6.263, 12.135], [6.688, 1.162, 6.523], [0.824, 6.888, 11.62], [2.917, 7.122, 7.619], [8.651, 6.362, 11.596], [3.682, 10.236, 21.611], [1.98, 5.307, 20.323], [7.28, 6.072, 20.13], [6.743, 0.2, 25.639], [8.066, 4.109, 20.012], [2.493, 7.64, 18.739], [8.673, 5.976, 23.999], [5.894, 4.074, 15.521], [9.608, 2.522, 20.662], [9.937, 3.936, 23.258], [5.098, 6.666, 18.37], [5.056, 2.846, 19.678], [8.227, 7.948, 20.021], [5.518, 0.7, 14.136], [9.917, 0.775, 19.55], [5.312, 6.64, 21.059], [0.242, 2.314, 22.421], [5.27, 5.776, 24.508], [9.138, 7.466, 21.819], [5.54, 2.468, 22.87], [3.911, 7.125, 22.356], [3.583, 9.368, 24.467], [5.626, 10.002, 20.944], [10.349, 5.894, 22.637], [7.609, 7.554, 23.293], [1.585, 3.079, 21.071], [5.443, 0.855, 19.451], [9.369, 2.367, 13.023], [6.655, 4.778, 25.483], [3.592, 3.108, 18.408], [0.375, 7.477, 23.763], [5.503, 9.819, 24.448], [2.279, 9.221, 20.333], [6.645, 8.295, 21.549], [7.417, 2.643, 23.549], [6.29, 5.99, 22.719], [6.134, 1.559, 16.891], [4.136, 2.428, 21.41], [1.995, 2.439, 23.384], [4.398, 4.926, 20.394], [2.747, 0.511, 23.211], [6.068, 7.847, 24.619], [6.444, 4.042, 18.498], [9.775, 1.077, 15.64], [6.616, 3.231, 21.073], [6.388, 0.232, 22.832], [4.629, 4.063, 23.486], [6.04, 9.361, 16.71], [3.516, 6.508, 25.011], [2.918, 4.274, 21.94], [4.458, 8.518, 20.092], [4.683, 8.654, 17.988], [8.551, 9.234, 23.91], [9.895, 0.768, 23.354], [0.688, 9.523, 18.96], [8.907, 2.363, 25.588], [1.262, 8.073, 21.431], [1.843, 5.602, 22.976], [4.463, 1.254, 24.035], [0.613, 3.925, 19.517], [9.071, 9.729, 20.675], [8.185, 0.892, 24.469], [9.094, 7.546, 18.282], [10.26, 9.26, 22.53], [8.309, 4.019, 24.684], [9.764, 5.065, 20.697], [0.951, 0.313, 21.245], [6.752, 9.25, 19.169], [2.466, 7.635, 23.766], [1.461, 9.566, 23.515], [3.001, 5.655, 18.645], [6.709, 2.163, 14.938], [3.363, 3.179, 10.83], [9.262, 3.998, 18.254], [8.656, 8.149, 15.228], [3.289, 8.24, 16.41], [4.012, 5.21, 16.763], [3.222, 3.07, 15.097], [1.436, 4.772, 17.884], [8.448, 2.806, 15.939], [2.47, 1.828, 16.891], [5.049, 6.781, 14.748], [5.938, 5.253, 17.159], [1.535, 8.982, 17.366], [4.419, 9.064, 13.799], [6.723, 9.029, 14.337], [4.019, 4.629, 14.786], [9.273, 7.008, 16.495], [3.354, 7.579, 14.656], [8.02, 0.497, 14.806], [7.326, 6.306, 16.697], [0.296, 2.773, 16.349], [7.088, 0.426, 17.97], [8.942, 0.194, 17.451], [9.644, 5.221, 15.926], [1.925, 8.305, 13.556], [3.146, 10.098, 18.146], [0.617, 7.617, 16.464], [0.847, 10.468, 16.48]]}, "structure_after_r2SCAN": {"cell_angstrom": [10.5, 10.5, 31.0], "elements": "Si O O Si Si Si Si O O Si Si O Si O O O O O O Si O O Si O O O O Si O Si O Si O O O O O O Si O O O Si O Si O Si Si O Si O Si Si O O Si O O O O O O O Si O Si O O O O O O O O O O Hf O O O O O O Hf Hf O Hf Hf Hf Hf O Hf O O Hf Hf Hf O O O O O O Hf Hf O O O O O O O Hf O O Hf O O O O O Hf O Hf O O O O O O O Hf O Hf O Hf Hf O O O Hf O Hf Hf O O O O O O O O Th O Nb Nb O Th Nb Nb Nb O O O Nb O O O O O O", "tags": "111001111100101010001101100110101000101010111000011100101001101101110101111211211211111112111211211121221121112122111221211122121221121121112211111111111111111111111111111", "positions_angstrom": [[0.24, 1.494, 12.809], [4.607, 5.252, 10.342], [2.244, 8.99, 11.032], [3.596, 3.694, 6.751], [5.059, 10.08, 8.571], [8.028, 2.167, 12.062], [2.065, 7.756, 12.05], [-0.036, -0.014, 12.232], [2.527, 5.708, 14.632], [1.898, 2.598, 10.43], [6.963, 6.134, 8.339], [6.933, 4.547, 8.629], [9.363, 10.139, 11.1], [4.485, 0.013, 5.361], [8.067, 0.606, 11.468], [4.47, 0.942, 7.875], [1.034, 2.478, 11.784], [0.477, 1.61, 8.018], [4.698, 9.013, 7.424], [1.615, 8.083, 7.21], [3.442, 6.834, 12.146], [10.182, 6.139, 9.462], [4.222, 6.594, 6.704], [6.845, 2.503, 13.083], [8.088, 3.321, 10.904], [10.227, 4.294, 7.36], [6.672, 10.283, 8.738], [3.085, 10.379, 10.906], [7.954, 1.098, 19.321], [5.058, 1.201, 6.358], [0.916, 1.568, 18.794], [3.952, 9.093, 5.96], [2.237, 1.006, 10.077], [4.401, 7.62, 5.424], [2.312, 8.982, 6.001], [0.42, 6.954, 7.138], [9.436, 8.549, 10.725], [8.428, 6.353, 7.636], [4.452, 3.724, 9.834], [5.656, 6.439, 7.447], [9.956, 0.283, 9.777], [4.059, 3.789, 8.299], [4.002, 0.029, 13.912], [4.353, 4.496, 12.941], [7.227, 3.239, 9.541], [4.502, 2.638, 5.907], [7.608, 0.792, 7.839], [0.862, 3.185, 7.835], [8.03, 2.126, 8.71], [7.214, 7.079, 11.362], [3.203, 0.332, 15.247], [9.911, 6.975, 10.82], [9.959, 5.845, 7.877], [2.048, 3.235, 6.735], [7.182, 8.456, 12.224], [10.395, 0.1, 8.272], [6.917, 7.03, 9.732], [1.39, 3.783, 9.262], [3.802, 5.15, 6.103], [4.386, 9.932, 10.026], [3.439, 0.414, 12.416], [8.996, 0.065, 7.41], [0.698, 1.168, 14.295], [4.602, 5.703, 11.892], [0.916, 9.347, 8.011], [9.594, 3.475, 16.734], [5.745, 2.769, 10.0], [6.089, 6.227, 12.15], [6.688, 1.162, 6.523], [0.806, 6.867, 11.617], [2.917, 7.122, 7.619], [8.647, 6.318, 11.585], [3.72, 9.864, 21.677], [2.015, 4.937, 20.359], [7.315, 5.715, 20.216], [6.766, -0.19, 25.701], [8.092, 3.788, 20.089], [2.548, 7.265, 18.722], [8.696, 5.586, 24.061], [5.804, 3.745, 15.57], [9.66, 2.171, 20.707], [9.96, 3.546, 23.32], [5.141, 6.272, 18.486], [5.128, 2.5, 19.76], [8.254, 7.596, 20.096], [5.538, 0.515, 14.186], [9.946, 0.403, 19.607], [5.335, 6.28, 21.114], [0.271, 1.928, 22.486], [5.294, 5.386, 24.571], [9.161, 7.083, 21.891], [5.56, 2.078, 22.935], [3.929, 6.74, 22.411], [3.607, 8.977, 24.529], [5.649, 9.642, 20.99], [10.368, 5.506, 22.71], [7.633, 7.164, 23.355], [1.623, 2.718, 21.147], [5.467, 0.502, 19.494], [9.35, 2.307, 12.98], [6.679, 4.387, 25.545], [3.769, 2.935, 18.396], [0.399, 7.087, 23.825], [5.526, 9.428, 24.511], [2.304, 8.882, 20.379], [6.67, 7.934, 21.609], [7.44, 2.252, 23.612], [6.305, 5.616, 22.774], [6.228, 1.236, 16.936], [4.171, 2.046, 21.464], [2.018, 2.049, 23.446], [4.443, 4.539, 20.515], [2.771, 0.121, 23.274], [6.092, 7.457, 24.681], [6.514, 3.673, 18.573], [9.809, 0.762, 15.684], [6.666, 2.857, 21.142], [6.412, -0.158, 22.894], [4.652, 3.673, 23.548], [6.044, 9.028, 16.776], [3.54, 6.118, 25.073], [2.963, 3.904, 22.018], [4.47, 8.158, 20.15], [4.677, 8.271, 18.06], [8.575, 8.843, 23.972], [9.919, 0.378, 23.416], [0.698, 9.165, 19.003], [8.931, 1.973, 25.65], [1.298, 7.709, 21.462], [1.867, 5.212, 23.039], [4.487, 0.864, 24.098], [0.638, 3.554, 19.61], [9.135, 9.346, 20.74], [8.209, 0.502, 24.532], [9.044, 7.199, 18.311], [10.283, 8.876, 22.607], [8.333, 3.629, 24.746], [9.801, 4.716, 20.771], [1.001, -0.043, 21.31], [6.766, 8.871, 19.233], [2.49, 7.245, 23.829], [1.485, 9.176, 23.577], [3.031, 5.251, 18.687], [6.751, 1.938, 14.967], [3.343, 3.141, 10.826], [9.292, 3.649, 18.334], [8.595, 7.795, 15.254], [3.302, 8.037, 16.419], [4.026, 5.071, 16.73], [3.045, 2.961, 15.152], [1.51, 4.29, 17.921], [8.477, 2.539, 15.971], [2.464, 1.64, 16.971], [5.031, 6.618, 14.698], [5.94, 4.873, 17.235], [1.572, 8.689, 17.406], [4.409, 8.927, 13.807], [6.707, 8.812, 14.379], [3.955, 4.446, 14.804], [9.269, 6.689, 16.53], [3.351, 7.414, 14.644], [8.056, 0.236, 14.803], [7.327, 5.88, 16.736], [0.296, 2.426, 16.462], [7.106, 0.048, 18.012], [8.97, -0.132, 17.477], [9.718, 4.91, 16.012], [1.909, 8.216, 13.589], [3.161, 9.745, 18.274], [0.586, 7.343, 16.527], [0.914, 10.179, 16.492]]}, "run_times": ["melt and quench of 2 cells with the learned potential PET-MAD, 64 runs (171 atoms): 2,318 to 5,538 s each on 4 vCPUs (AMD EPYC, Intel Xeon).", "r²SCAN relaxation, 128 runs (171 atoms): 137 to 704 s each on 16 vCPUs (AMD EPYC, Intel Xeon).", "HSE06 single point, 4 runs (171 atoms): 494 to 1,164 s each on 16 vCPUs (AMD EPYC, Intel Xeon)."]}